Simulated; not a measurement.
{"formula": "Sc2CuAu3", "space_group": "P4mm", "property": "surface energy and work function", "of": {"face": "(1 0 0)", "termination": "half a plane of ScAu2, with ScCuAu at 1.74 Å beneath it as cut"}, "method": {"name": "r²SCAN on a slab", "program": "dft", "known_error": "In our r²SCAN tests, work functions were 0.2 eV too low on average and up to 0.7 (37 faces of 16 crystals), and five elements' mean surface energies within 21% of measurement; compounds' are untested."}, "notes": ["The surface stress is rough: in our test on one face of a metal, it went from 0.8 to 1.9 N/m with the mesh and the thickness.", "The cut leaves half of one plane on each side, and a face that ends in a whole plane can have very different values.", "The slab is bare and stoichiometric. A learned potential (PET-OMat) chose its cut and starting positions, from which r²SCAN relaxed it. A reconstruction may have been missed, and no other thickness was tried.", "The values leave out spin–orbit coupling."], "values": {"surface_energy_J_per_m2": 1.68, "work_function_eV": 3.71, "tensile_surface_stress_averaged_over_directions_N_per_m": 1.0, "outer_atoms_move_out_from_slab_middle_A": {"Sc": -0.14, "Au": {"least": -0.19, "greatest": -0.07}}}, "structure": {"cell": {"a": 3.489, "c": 8.633}, "sites": [["Sc", "1a", 0, 0, 0], ["Sc", "1b", 0.5, 0.5, 0.4942], ["Cu", "1a", 0, 0, 0.3269], ["Au", "1a", 0, 0, 0.647], ["Au", "1b", 0.5, 0.5, 0.1747], ["Au", "1b", 0.5, 0.5, 0.8363]], "relaxed_in": "r²SCAN", "starting_structure": "a calculated one from the Open Quantum Materials Database", "slab": {"atoms": 48, "thickness_A": 14.0, "surface_cell": {"a": 6.98, "b": 8.63, "gamma": 90.0}}}, "ground_state": {"method": "r²SCAN", "program": "dft", "energy_above_hull_meV_per_atom": 2, "magnetic_order": "none"}, "notes_on_the_results": {"notes": ["The cut breaks 19.9 Sc–Au (2.80 to 2.89 Å), 10.0 Sc–Sc (3.49 Å), 6.6 Au–Au (2.96 Å), 6.6 Cu–Au (2.79 Å) and 6.6 Sc–Cu (2.86 Å) bonds per nm², for the two new faces together.", "Another cut of this face gives 1.74 J/m², as the mean of its two sides.", "Another cut of this face gives 1.69 J/m²."]}, "run_times": {"this_property": ["The learned potential PET-OMat, first guess at the structure, which DFT may not use (6 atoms): 9 s on 4 vCPUs (AMD EPYC).", "The learned potential PET-OMat, screening and relaxations of candidate slabs, 3 runs (at most 112 atoms): from 21 s (1 face) to 2.1 min (14 faces) on 16 vCPUs, summing to 3.2 min.", "r²SCAN relaxation in a fixed cell, 5 runs (cell with vacuum, 4 steps): from 17 s (12 atoms, 121 k-points) to 3.3 min (48 atoms, 30 k-points) on 16 vCPUs (Intel Xeon), summing to 7.2 min.", "r²SCAN single point, 5 runs: from 55 s (30 atoms, 77 k-points, cell with vacuum) to 3.6 min (48 atoms, 56 k-points, cell with vacuum) on 16 vCPUs (Intel Xeon), summing to 10 min.", "r²SCAN single point, 4 runs: from 72 s (12 atoms, 256 k-points, cell with vacuum) to 2.0 min (6 atoms, 2,079 k-points) on 4 vCPUs (Intel Xeon), summing to 5.9 min.", "Together these used 5.9 vCPU-hours.", "These runs were for 5 cuts of its faces together."]}}